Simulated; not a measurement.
{"formula": "SrRhNpO6", "space_group": "P-31c", "property": "effective masses", "method": {"name": "r²SCAN without spin–orbit coupling or phonons, as the bare bands' conductivity masses, averaged over each edge's carriers at 300 K", "program": "The DFT code and BoltzTraP2 26.3.1"}, "notes": ["A carrier's mass is the harmonic mean over directions.", "The distance to the next band is the least at one k-point, among the states within 0.1 eV of the edge.", "A density-of-states mass gives the effective density of states at 300 K, and can lie under the conductivity mass where a band isn't parabolic.", "Values are capped at 50 mₑ. A heavier mass is only rough, and the interpolation's noise can make it far too light.", "In reality an actinide's 5f bands are much changed by spin–orbit coupling and by correlation, which are left out, so the figures for any edge that is made of them are only a rough guide.", "The remaining notes are on the crystal's structure and ground state.", "The ground state's two gaps alone don't show whether spin–orbit coupling has inverted the bands.", "Where empty 5f levels set the gap, that in r²SCAN can be far narrower than a hybrid functional's, and we haven't tested it against measurement.", "With spin–orbit coupling a gap in r²SCAN is usually too narrow, unless the bands are inverted, so it needn't be nearer the real one than the gap without."], "caution": "Some of these results are doubtful; see the notes after them.", "structure": {"cell": {"a": 5.224, "c": 11.218}, "sites": [["Sr", "2b", 0, 0, 0], ["Rh", "2c", "1/3", "2/3", 0.25], ["Np", "2d", "2/3", "1/3", 0.25], ["O", "12i", -0.0014, 0.3573, 0.6486]], "relaxed_in": "r²SCAN", "starting_structure": "a calculated one from the Alexandria database"}, "values": {"electron_mass_mₑ": 30, "electron_masses_by_direction_mₑ": {"in the ab plane": 21, "along c": "over 50"}, "electron_density_of_states_mass_mₑ": 19, "effective_density_of_conduction_states_at_300_K_per_cm3": 2.1e+21, "conduction_bottom_at": "Γ", "distance_to_the_next_conduction_band_eV": 0.0, "hole_mass_mₑ": 2.8, "hole_masses_by_direction_mₑ": {"in the ab plane": 2.8, "along c": 3.0}, "hole_density_of_states_mass_mₑ": 4.3, "effective_density_of_valence_states_at_300_K_per_cm3": 2.3e+20, "valence_top_at": "Γ", "distance_to_the_next_valence_band_eV": 0.0}, "ground_state": {"method": "r²SCAN", "program": "dft", "energy_above_hull_meV_per_atom": 116, "magnetic_order": "none"}, "notes_on_the_results": {"notes": ["Electrons, whose edge lies at Γ: 20.7 mₑ in the ab plane and 430 along c, with a harmonic mean of 30.3. Their density-of-states mass, with all bands and valleys, is 19.0 mₑ. At the edge's own wavevector, the next band lies 0.01 eV higher. Among the states within 0.1 eV of the edge, that vertical distance falls to zero.", "Two bands meet at the valence top, to within 5 meV.", "The gap of these bands, 0.30 eV, is well under HSE06's with spin–orbit coupling, 1.62, so their edges may be other states than the real ones, or have other shapes."], "on_the_method": {"known_error": "We have no test on bands as narrow as its electrons', whose masses depend strongly on the functional, and whose real carriers often hop as small polarons."}}, "run_times": {"this_property": ["r²SCAN single point with band energies, 5 runs (18 atoms, 108 k-points): from 18 s (bands at 35 k-points) to 69 s (bands at 320 k-points) on 16 vCPUs, summing to 2.6 min.", "BoltzTraP2, band interpolation and Boltzmann transport (18 atoms, 8 bands, 185 irreducible k-points): 6 s on 4 vCPUs (AMD EPYC).", "Together these used 43 vCPU-minutes."]}}